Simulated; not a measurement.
{"formula": "TaTe2", "space_group": "C2/m", "property": "electric field gradients and quadrupole couplings", "method": {"name": "r²SCAN+rVV10", "program": "dft", "known_error": "In our tests on 74 crystals, 83 quadrupole couplings of various elements lay typically 10% from the measured ones, and within 25% four times in five, though small ones can be far off."}, "notes": ["The gradients are for atoms at rest. Vzz is the tensor's principal value of largest size. A coupling is the size of eQVzz/h, for the isotope's tabulated quadrupole moment Q (Stone, IAEA, INDC(NDS)-0833, 2021). A site's number counts its element's sites in the structure's order.", "Spin–orbit coupling is left out, which can move the gradients at and beside Ta and Te. In our tests it moved some heavy elements' by next to nothing, and Bi's in Bi₂Se₃ by over half."], "caution": "Some of these results are doubtful; see the notes after them.", "structure": {"cell": {"a": 14.864, "b": 3.664, "c": 9.485, "beta": 111.48}, "sites": [["Ta", "2a", 0, 0, 0], ["Ta", "4i", 0.3612, 0, 0.71], ["Te", "4i", 0.0056, 0, 0.3061], ["Te", "4i", 0.2951, 0, 0.3807], ["Te", "4i", 0.3523, 0, 0.9854]], "relaxed_in": "r²SCAN+rVV10", "starting_structure": "a measured one from the Crystallography Open Database"}, "values": {"sites": {"Ta1": {"Vzz_1e21_V_per_m2": 11.0, "asymmetry": 0.68, "Vzz_axis": "along b", "isotope": "181Ta", "quadrupole_coupling_size_MHz": 840, "highest_NQR_line_MHz": 171}, "Ta2": {"Vzz_1e21_V_per_m2": -13.3, "asymmetry": 0.99, "isotope": "181Ta", "quadrupole_coupling_size_MHz": 1016, "highest_NQR_line_MHz": 195}, "Te1": {"Vzz_1e21_V_per_m2": 13.1, "asymmetry": 0.88}, "Te2": {"Vzz_1e21_V_per_m2": 9.59, "asymmetry": 0.1}, "Te3": {"Vzz_1e21_V_per_m2": -18.2, "asymmetry": 0.04}}}, "ground_state": {"method": "r²SCAN+rVV10", "program": "dft", "energy_above_hull_meV_per_atom": 0, "magnetic_order": "none"}, "notes_on_the_results": {"notes": ["By Löwdin's projections, Ta1's d orbitals hold 4.21 electrons, and dxy + dx²−y² − (dxz + dyz)/2 − dz² is +0.23, with z along the axis of Vzz; Ta2's d orbitals hold 4.10 electrons, and dxy + dx²−y² − (dxz + dyz)/2 − dz² is −0.16, with z along the axis of Vzz. These counts move charge from anions to cations, so they compare only between sites with like neighbours, and to about 0.03 electron. A positive imbalance makes Vzz more positive, but uneven p orbitals, which aren't counted, often outweigh it.", "At Te1, Te2 and Te3, a coarser mesh of k-points may change the gradient by up to a quarter, or by 0.04 × 10²¹ V/m² where it is small.", "Where the asymmetry is near 1, Vzz's sign and axis say little."]}, "run_times": {"this_property": ["r²SCAN+rVV10 single point with electric field gradients, 2 runs (9 atoms): 34 s (875 k-points) and 61 s (1,920 k-points) on 16 vCPUs (Intel Xeon).", "r²SCAN+rVV10 single point (9 atoms, 441 k-points): 22 s on 16 vCPUs (Intel Xeon).", "Together these used 31 vCPU-minutes."]}}